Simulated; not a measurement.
{"formula": "AlB2", "space_group": "P6/mmm", "property": "vacancy", "of": {"defect": "Al vacancy", "charge": 0}, "method": {"name": "r²SCAN supercell, relaxed in a fixed cell", "program": "dft", "known_error": "In 25 pure metals the vacancy's energy was 0.3 eV from the measured one on average and up to 1.1 eV off; no alloy or metallic compound was checked, and of magnetic compounds only two oxides, whose O vacancies were 0.3 and 0.9 eV too high."}, "notes": ["It is in a supercell of 81 atoms that repeats every 9.6 Å.", "Its cell was run without spin, so no moment was looked for. The defect shifts the Fermi level of so small a cell, so the energy can lie 0.5 eV above a lone defect's."], "structure": {"cell": {"a": 2.993, "c": 3.269}, "sites": [["Al", "1a", 0, 0, 0], ["B", "2d", "1/3", "2/3", 0.5]], "relaxed_in": "r²SCAN", "starting_structure": "a calculated one from the Materials Project"}, "values": {"formation_energy_with_its_atom_put_in_its_element_eV": -0.74, "the_same_with_no_atom_moved_eV": -0.41, "element_as": "fcc Al (space group Fm-3m)", "change_of_net_moment_muB": null}, "ground_state": {"method": "r²SCAN", "program": "dft", "energy_above_hull_meV_per_atom": 18, "magnetic_order": "none"}, "notes_on_the_results": {"notes": ["Since its energy is below zero, the perfect crystal would give up some Al to the element.", "Relaxing moves the nearest atoms: 12 B by under 0.01 Å on average.", "A learned potential (PET-OMat) gave DFT its first guess, and found no other low minimum by pushing the atoms around this vacancy."]}, "run_times": {"this_property": ["The learned potential PET-OMat, relaxations of a supercell with a vacancy (80 atoms, 1 defect position): 44 s on 16 vCPUs (AMD EPYC).", "r²SCAN relaxation in a fixed cell, 2 runs (3×3×3 k-mesh, 4 steps): 12 s (80 atoms) and 12 s (81 atoms) on 16 vCPUs (AMD EPYC).", "r²SCAN single point, 3 runs: from 11 s (80 atoms, 3×3×3 k-mesh) to 33 s (80 atoms, 6×6×6 k-mesh) on 16 vCPUs, summing to 59 s.", "r²SCAN single point (3 atoms, 729 k-points): 6 s on 4 vCPUs (AMD EPYC).", "Together these used 34 vCPU-minutes.", "Its runs, timed or not, include those on the perfect crystal, but not any shared ones behind its element's energy."]}}